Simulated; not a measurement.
{"material": "amorphous Ga₀.₆Si₀.₄O₁.₄₆N₀.₁₆ on 4H-SiC", "family": "amorphous insulators on GaN and silicon carbide", "design": {"channel": "4H-SiC", "host": "Ga", "guest": "Si", "share": 0.4, "nitrogen": 0.1}, "what": "one periodic stack of amorphous Ga₀.₆Si₀.₄O₁.₄₆N₀.₁₆ and 4H-SiC(0001), with two interfaces", "formula": "Ga26C120H24N8O73Si137", "method": "Quenched from the melt with the learned potential PET-MAD, and partly relaxed in r²SCAN with the channel's inner planes held. The barriers use this stack's line-up, HSE06 edges for the channel, and dielectric-dependent PBE0 edges for the vibrating glass. The channel is two mirrored halves, whose backs are capped with hydrogen and face each other across a gap.", "check_against_measurements": {"summary": "Barriers for holes were compared with 18 photoemission values from three groups, mostly of simple oxides on GaN. A change of insulator within one group's values was 0.63 eV off, against 1.03 eV for predicting no change, but among the metal oxides alone it was hardly better than predicting no change. Barriers for electrons failed the same check (1.6 eV off, no better than no change), and oxynitrides, the interface's own dipole and the other properties are unchecked.", "properties": {"barrier for holes": {"bar": "missed, with an error in a change of 0.63 eV, where 0.5 was allowed and predicting no change gives 1.03", "least_change_taken_as_resolved": "0.65 eV"}}, "failed": {"barrier for electrons": "an error in a change of 1.63 eV, against a bar of 0.50 and 1.60 for predicting no change"}}, "known_limit": "Against 12 measured cases on GaN and SiC, ten of this method's conduction edges were within about 0.8 eV, as often high as low. MgO's was about 3 eV too low, and that of an oxide of Al and Ti 1.5 eV too high. So a change in the barrier for electrons between insulators was no better than predicting none.", "caveats": ["By our own rule, a cell is partly crystallised if its cations' strongest Bragg peak is over half a perfect crystal's. Glassy ones have 0.15 to 0.4 of it, and some lie between.", "The hybrid's gaps of these glasses can miss those of real films by about 2 eV either way. Silica's is 9.9 eV against a measured 8.9 (Afanas'ev and Stesmans, 2000), and MgO's barriers on GaN are 2.3 eV for holes and 0.1 for electrons, against a measured 1.2 and 2.8 (Supardan and colleagues, 2019)."], "quench_ps": 13.8, "partly_crystallised": false, "strongest_bragg_peak_of_the_cations": 0.263, "barriers_ev": {"electrons": 0.45, "holes": 2.124}, "r2scan_gap_at_one_k_point_ev": 2.33, "largest_force_left_ev_angstrom": 0.045, "structure_from_learned_potential": {"lattice_angstrom": [[9.228, 5.328, 0.0], [-9.228, 5.328, 0.0], [0.0, 0.0, 46.913]], "sites_fractional": [["Si", 0.0014, 0.501, 0.5855], ["Si", 0.1627, 0.8337, 0.5832], ["Si", 0.9994, 0.9994, 0.5853], ["Si", 0.1626, 0.3311, 0.5844], ["Si", 0.3359, 0.6703, 0.5836], ["Si", 0.3327, 0.1712, 0.5838], ["Si", 0.5044, 0.5015, 0.5845], ["Si", 0.666, 0.8342, 0.5826], ["Si", 0.4975, 0.9997, 0.5822], ["Si", 0.6643, 0.3279, 0.5836], ["Si", 0.8296, 0.6666, 0.5833], ["Si", 0.8265, 0.1639, 0.5833], ["C", 0.1673, 0.6676, 0.5711], ["C", 0.3303, 0.0009, 0.5709], ["C", 0.1638, 0.1667, 0.5707], ["C", 0.3333, 0.4998, 0.5727], ["C", 0.4988, 0.8334, 0.5696], ["C", 0.5008, 0.3353, 0.5705], ["C", 0.6651, 0.6672, 0.5697], ["C", 0.8345, 0.001, 0.5708], ["C", 0.664, 0.1636, 0.5691], ["C", 0.8338, 0.4997, 0.5718], ["C", 0.9975, 0.8336, 0.5708], ["C", 0.9967, 0.3328, 0.5715], ["Si", 0.1667, 0.6668, 0.5305], ["Si", 0.3326, 0.0003, 0.5304], ["Si", 0.1658, 0.1666, 0.5306], ["Si", 0.3335, 0.4997, 0.531], ["Si", 0.4996, 0.8332, 0.5298], ["Si", 0.5002, 0.334, 0.5305], ["Si", 0.6663, 0.6664, 0.53], ["Si", 0.8341, 0.0004, 0.5305], ["Si", 0.6664, 0.1661, 0.5297], ["Si", 0.8336, 0.4999, 0.5309], ["Si", 0.9995, 0.8337, 0.5304], ["Si", 0.9991, 0.3332, 0.5308], ["C", 0.1667, 0.5, 0.5172], ["C", 0.3333, 0.8333, 0.5172], ["C", 0.1667, 1.0, 0.5172], ["C", 0.3333, 0.3333, 0.5172], ["C", 0.5, 0.6667, 0.5172], ["C", 0.5, 0.1667, 0.5172], ["C", 0.6667, 0.5, 0.5172], ["C", 0.8333, 0.8333, 0.5172], ["C", 0.6667, 1.0, 0.5172], ["C", 0.8333, 0.3333, 0.5172], ["C", 0.0, 0.6667, 0.5172], ["C", 0.0, 0.1667, 0.5172], ["Si", 0.1667, 0.5, 0.4768], ["Si", 0.3333, 0.8333, 0.4768], ["Si", 0.1667, 1.0, 0.4768], ["Si", 0.3333, 0.3333, 0.4768], ["Si", 0.5, 0.6667, 0.4768], ["Si", 0.5, 0.1667, 0.4768], ["Si", 0.6667, 0.5, 0.4768], ["Si", 0.8333, 0.8333, 0.4768], ["Si", 0.6667, 1.0, 0.4768], ["Si", 0.8333, 0.3333, 0.4768], ["Si", 0.0, 0.6667, 0.4768], ["Si", 0.0, 0.1667, 0.4768], ["C", 0.1667, 0.6667, 0.4634], ["C", 0.3333, 0.0, 0.4634], ["C", 0.1667, 0.1667, 0.4634], ["C", 0.3333, 0.5, 0.4634], ["C", 0.5, 0.8333, 0.4634], ["C", 0.5, 0.3333, 0.4634], ["C", 0.6667, 0.6667, 0.4634], ["C", 0.8333, 0.0, 0.4634], ["C", 0.6667, 0.1667, 0.4634], ["C", 0.8333, 0.5, 0.4634], ["C", 0.0, 0.8333, 0.4634], ["C", 0.0, 0.3333, 0.4634], ["Si", 0.1667, 0.6667, 0.4231], ["Si", 0.3333, 0.0, 0.4231], ["Si", 0.1667, 0.1667, 0.4231], ["Si", 0.3333, 0.5, 0.4231], ["Si", 0.5, 0.8333, 0.4231], ["Si", 0.5, 0.3333, 0.4231], ["Si", 0.6667, 0.6667, 0.4231], ["Si", 0.8333, 0.0, 0.4231], ["Si", 0.6667, 0.1667, 0.4231], ["Si", 0.8333, 0.5, 0.4231], ["Si", 0.0, 0.8333, 0.4231], ["Si", 0.0, 0.3333, 0.4231], ["C", 1.0, 0.5, 0.4098], ["C", 0.1667, 0.8333, 0.4098], ["C", 0.0, 0.0, 0.4098], ["C", 0.1667, 0.3333, 0.4098], ["C", 0.3333, 0.6667, 0.4098], ["C", 0.3333, 0.1667, 0.4098], ["C", 0.5, 0.5, 0.4098], ["C", 0.6667, 0.8333, 0.4098], ["C", 0.5, 1.0, 0.4098], ["C", 0.6667, 0.3333, 0.4098], ["C", 0.8333, 0.6667, 0.4098], ["C", 0.8333, 0.1667, 0.4098], ["Si", 1.0, 0.5, 0.3695], ["Si", 0.1667, 0.8333, 0.3695], ["Si", 0.0, 0.0, 0.3695], ["Si", 0.1667, 0.3333, 0.3695], ["Si", 0.3333, 0.6667, 0.3695], ["Si", 0.3333, 0.1667, 0.3695], ["Si", 0.5, 0.5, 0.3695], ["Si", 0.6667, 0.8333, 0.3695], ["Si", 0.5, 1.0, 0.3695], ["Si", 0.6667, 0.3333, 0.3695], ["Si", 0.8333, 0.6667, 0.3695], ["Si", 0.8333, 0.1667, 0.3695], ["C", 0.1667, 0.6667, 0.356], ["C", 0.3333, 0.0, 0.356], ["C", 0.1667, 0.1667, 0.356], ["C", 0.3333, 0.5, 0.356], ["C", 0.5, 0.8333, 0.356], ["C", 0.5, 0.3333, 0.356], ["C", 0.6667, 0.6667, 0.356], ["C", 0.8333, 0.0, 0.356], ["C", 0.6667, 0.1667, 0.356], ["C", 0.8333, 0.5, 0.356], ["C", 0.0, 0.8333, 0.356], ["C", 0.0, 0.3333, 0.356], ["H", 0.1667, 0.6667, 0.3332], ["H", 0.3333, 0.0, 0.3332], ["H", 0.1667, 0.1667, 0.3332], ["H", 0.3333, 0.5, 0.3332], ["H", 0.5, 0.8333, 0.3332], ["H", 0.5, 0.3333, 0.3332], ["H", 0.6667, 0.6667, 0.3332], ["H", 0.8333, 0.0, 0.3332], ["H", 0.6667, 0.1667, 0.3332], ["H", 0.8333, 0.5, 0.3332], ["H", 0.0, 0.8333, 0.3332], ["H", 0.0, 0.3333, 0.3332], ["Si", 0.0027, 0.5044, 0.9991], ["Si", 0.1667, 0.837, 0.9983], ["Si", 0.0009, 0.0044, 0.9992], ["Si", 0.1728, 0.3409, 0.9979], ["Si", 0.3374, 0.6737, 0.0011], ["Si", 0.3409, 0.1711, 0.9989], ["Si", 0.4978, 0.5036, 0.9998], ["Si", 0.6672, 0.8374, 0.0023], ["Si", 0.5026, 0.0041, 0.0017], ["Si", 0.671, 0.3403, 0.0006], ["Si", 0.8326, 0.6731, 0.0005], ["Si", 0.8356, 0.171, 0.9993], ["C", 0.1684, 0.6716, 0.0124], ["C", 0.3333, 0.0018, 0.0129], ["C", 0.1709, 0.1714, 0.0113], ["C", 0.334, 0.5048, 0.0134], ["C", 0.5023, 0.8379, 0.0154], ["C", 0.5031, 0.3381, 0.0134], ["C", 0.6658, 0.6694, 0.014], ["C", 0.8352, 0.0043, 0.0134], ["C", 0.6691, 0.1723, 0.0134], ["C", 0.8366, 0.507, 0.0134], ["C", 0.0014, 0.8374, 0.0127], ["C", 0.0041, 0.3371, 0.0125], ["Si", 0.1666, 0.6675, 0.0532], ["Si", 0.3328, 0.0001, 0.0534], ["Si", 0.1675, 0.1678, 0.0527], ["Si", 0.3331, 0.5005, 0.0536], ["Si", 0.5003, 0.8338, 0.0547], ["Si", 0.5004, 0.334, 0.0536], ["Si", 0.6663, 0.6667, 0.054], ["Si", 0.8339, 0.0011, 0.0537], ["Si", 0.6673, 0.1679, 0.0537], ["Si", 0.834, 0.5013, 0.0536], ["Si", 0.0004, 0.8339, 0.0533], ["Si", 0.0012, 0.334, 0.053], ["C", 0.1667, 0.5, 0.067], ["C", 0.3333, 0.8333, 0.067], ["C", 0.1667, 1.0, 0.067], ["C", 0.3333, 0.3333, 0.067], ["C", 0.5, 0.6667, 0.067], ["C", 0.5, 0.1667, 0.067], ["C", 0.6667, 0.5, 0.067], ["C", 0.8333, 0.8333, 0.067], ["C", 0.6667, 1.0, 0.067], ["C", 0.8333, 0.3333, 0.067], ["C", 0.0, 0.6667, 0.067], ["C", 0.0, 0.1667, 0.067], ["Si", 0.1667, 0.5, 0.1073], ["Si", 0.3333, 0.8333, 0.1073], ["Si", 0.1667, 1.0, 0.1073], ["Si", 0.3333, 0.3333, 0.1073], ["Si", 0.5, 0.6667, 0.1073], ["Si", 0.5, 0.1667, 0.1073], ["Si", 0.6667, 0.5, 0.1073], ["Si", 0.8333, 0.8333, 0.1073], ["Si", 0.6667, 1.0, 0.1073], ["Si", 0.8333, 0.3333, 0.1073], ["Si", 0.0, 0.6667, 0.1073], ["Si", 0.0, 0.1667, 0.1073], ["C", 0.1667, 0.6667, 0.1208], ["C", 0.3333, 0.0, 0.1208], ["C", 0.1667, 0.1667, 0.1208], ["C", 0.3333, 0.5, 0.1208], ["C", 0.5, 0.8333, 0.1208], ["C", 0.5, 0.3333, 0.1208], ["C", 0.6667, 0.6667, 0.1208], ["C", 0.8333, 0.0, 0.1208], ["C", 0.6667, 0.1667, 0.1208], ["C", 0.8333, 0.5, 0.1208], ["C", 0.0, 0.8333, 0.1208], ["C", 0.0, 0.3333, 0.1208], ["Si", 0.1667, 0.6667, 0.161], ["Si", 0.3333, 0.0, 0.161], ["Si", 0.1667, 0.1667, 0.161], ["Si", 0.3333, 0.5, 0.161], ["Si", 0.5, 0.8333, 0.161], ["Si", 0.5, 0.3333, 0.161], ["Si", 0.6667, 0.6667, 0.161], ["Si", 0.8333, 0.0, 0.161], ["Si", 0.6667, 0.1667, 0.161], ["Si", 0.8333, 0.5, 0.161], ["Si", 0.0, 0.8333, 0.161], ["Si", 0.0, 0.3333, 0.161], ["C", 1.0, 0.5, 0.1743], ["C", 0.1667, 0.8333, 0.1743], ["C", 0.0, 0.0, 0.1743], ["C", 0.1667, 0.3333, 0.1743], ["C", 0.3333, 0.6667, 0.1743], ["C", 0.3333, 0.1667, 0.1743], ["C", 0.5, 0.5, 0.1743], ["C", 0.6667, 0.8333, 0.1743], ["C", 0.5, 1.0, 0.1743], ["C", 0.6667, 0.3333, 0.1743], ["C", 0.8333, 0.6667, 0.1743], ["C", 0.8333, 0.1667, 0.1743], ["Si", 1.0, 0.5, 0.2147], ["Si", 0.1667, 0.8333, 0.2147], ["Si", 0.0, 0.0, 0.2147], ["Si", 0.1667, 0.3333, 0.2147], ["Si", 0.3333, 0.6667, 0.2147], ["Si", 0.3333, 0.1667, 0.2147], ["Si", 0.5, 0.5, 0.2147], ["Si", 0.6667, 0.8333, 0.2147], ["Si", 0.5, 1.0, 0.2147], ["Si", 0.6667, 0.3333, 0.2147], ["Si", 0.8333, 0.6667, 0.2147], ["Si", 0.8333, 0.1667, 0.2147], ["C", 0.1667, 0.6667, 0.2281], ["C", 0.3333, 0.0, 0.2281], ["C", 0.1667, 0.1667, 0.2281], ["C", 0.3333, 0.5, 0.2281], ["C", 0.5, 0.8333, 0.2281], ["C", 0.5, 0.3333, 0.2281], ["C", 0.6667, 0.6667, 0.2281], ["C", 0.8333, 0.0, 0.2281], ["C", 0.6667, 0.1667, 0.2281], ["C", 0.8333, 0.5, 0.2281], ["C", 0.0, 0.8333, 0.2281], ["C", 0.0, 0.3333, 0.2281], ["H", 0.1667, 0.6667, 0.2509], ["H", 0.3333, 0.0, 0.2509], ["H", 0.1667, 0.1667, 0.2509], ["H", 0.3333, 0.5, 0.2509], ["H", 0.5, 0.8333, 0.2509], ["H", 0.5, 0.3333, 0.2509], ["H", 0.6667, 0.6667, 0.2509], ["H", 0.8333, 0.0, 0.2509], ["H", 0.6667, 0.1667, 0.2509], ["H", 0.8333, 0.5, 0.2509], ["H", 0.0, 0.8333, 0.2509], ["H", 0.0, 0.3333, 0.2509], ["O", 0.5297, 0.4328, 0.6991], ["N", 0.6741, 0.0568, 0.8778], ["O", 0.2601, 0.2692, 0.674], ["O", 0.274, 0.6919, 0.7327], ["Si", 0.4207, 0.4565, 0.7676], ["O", 0.4703, 0.5214, 0.861], ["Si", 0.6751, 0.5933, 0.6394], ["Ga", 0.1704, 0.6768, 0.6366], ["O", 0.6605, 0.3405, 0.8639], ["O", 0.5194, 0.865, 0.921], ["O", 0.2384, 0.9272, 0.8033], ["O", 0.8088, 0.1516, 0.619], ["O", 0.6903, 0.54, 0.9114], ["O", 0.8058, 0.9043, 0.7685], ["Si", 0.6503, 0.9145, 0.8983], ["O", 0.0169, 0.4115, 0.7598], ["Ga", 0.0646, 0.8991, 0.6465], ["Si", 0.405, 0.8519, 0.7389], ["O", 0.238, 0.9951, 0.6658], ["O", 0.8147, 0.6703, 0.618], ["O", 0.3491, 0.3117, 0.9209], ["O", 0.8127, 0.1856, 0.7147], ["O", 0.6877, 0.2831, 0.7683], ["Ga", 0.8964, 0.9592, 0.803], ["Si", 0.7047, 0.4401, 0.7784], ["O", 0.3195, 0.4206, 0.7393], ["O", 0.2278, 0.0288, 0.9204], ["Si", 0.5069, 0.8442, 0.9546], ["Ga", 0.6042, 0.9495, 0.8449], ["Si", 0.6595, 0.3575, 0.6806], ["O", 0.7366, 0.4198, 0.7125], ["O", 0.235, 0.7445, 0.6719], ["O", 0.7099, 0.874, 0.8253], ["Ga", 0.5209, 0.8425, 0.6378], ["O", 0.6635, 0.6999, 0.6629], ["O", 0.6878, 0.3575, 0.9651], ["Ga", 0.1987, 0.608, 0.6997], ["O", 0.8354, 0.3411, 0.9103], ["O", 0.6587, 0.8339, 0.6171], ["Ga", 0.5886, 0.4573, 0.8765], ["Si", 0.7966, 0.7791, 0.6866], ["O", 0.8318, 0.1761, 0.965], ["N", 0.7627, 0.6311, 0.8582], ["O", 0.2007, 0.779, 0.909], ["O", 0.1609, 0.8377, 0.9632], ["O", 0.0321, 0.1481, 0.7978], ["O", 0.9886, 0.238, 0.668], ["O", 0.1999, 0.3609, 0.9629], ["Ga", 0.017, 0.5451, 0.7839], ["N", 0.5147, 0.1961, 0.6706], ["O", 0.6543, 0.8403, 0.9664], ["O", 0.6742, 0.4497, 0.8111], ["O", 0.9853, 0.6124, 0.8754], ["Si", 0.324, 0.8385, 0.8016], ["O", 0.0257, 0.5131, 0.6205], ["Ga", 0.8514, 0.8584, 0.9431], ["O", 0.7808, 0.8982, 0.9114], ["Si", 0.1545, 0.9554, 0.8299], ["Si", 0.9041, 0.3, 0.6882], ["N", 0.2435, 0.6416, 0.8636], ["O", 0.743, 0.6832, 0.7163], ["O", 0.7806, 0.3024, 0.6686], ["Si", 0.1595, 0.7304, 0.8757], ["O", 0.3284, 0.1832, 0.6175], ["O", 0.3266, 0.3364, 0.7914], ["O", 0.1811, 0.8743, 0.8574], ["Ga", 0.1433, 0.5162, 0.8343], ["O", 0.8694, 0.5675, 0.7694], ["Si", 0.371, 0.1756, 0.9299], ["O", 0.4029, 0.9746, 0.7198], ["O", 0.2915, 0.5198, 0.6805], ["N", 0.4928, 0.4991, 0.9634], ["N", 0.5654, 0.9668, 0.6691], ["O", 0.5267, 0.5142, 0.6199], ["O", 0.514, 0.1994, 0.9143], ["O", 0.2193, 0.1318, 0.8321], ["O", 0.1442, 0.3194, 0.6193], ["O", 0.5666, 0.8597, 0.7322], ["O", 0.367, 0.172, 0.9648], ["Ga", 0.6787, 0.9796, 0.7018], ["O", 0.8111, 0.6789, 0.9649], ["Ga", 0.3518, 0.1875, 0.6551], ["Si", 0.655, 0.5101, 0.7239], ["O", 0.6578, 0.3027, 0.6171], ["Ga", 0.8551, 0.3389, 0.947], ["Ga", 0.3496, 0.407, 0.703], ["O", 0.8186, 0.9399, 0.6907], ["Ga", 0.8374, 0.3048, 0.7479], ["N", 0.5861, 0.4687, 0.7572], ["Ga", 0.8676, 0.6701, 0.8923], ["Ga", 0.8091, 0.4942, 0.8401], ["Ga", 0.6303, 0.1549, 0.6419], ["Ga", 0.3911, 0.9769, 0.6815], ["O", 0.9722, 0.8041, 0.9203], ["O", 0.2034, 0.6618, 0.8003], ["O", 0.4995, 0.9931, 0.6173], ["Si", 0.3429, 0.4338, 0.9414], ["O", 0.1455, 0.8205, 0.6188], ["O", 0.0168, 0.4562, 0.6988], ["O", 0.4727, 0.6236, 0.7782], ["O", 0.4414, 0.8859, 0.8261], ["O", 0.3644, 0.6998, 0.9664], ["O", 0.9967, 0.5012, 0.9647], ["Si", 0.187, 0.2465, 0.8135], ["Ga", 0.6231, 0.7833, 0.7646], ["Ga", 0.6692, 0.2201, 0.8923], ["O", 0.1788, 0.3692, 0.8324], ["O", 0.4193, 0.8839, 0.7723], ["Ga", 0.371, 0.598, 0.8817], ["O", 0.5051, 0.9856, 0.967], ["N", 0.9979, 0.9955, 0.6224], ["Ga", 0.6509, 0.7059, 0.8472], ["O", 0.984, 0.8764, 0.8223], ["O", 0.9572, 0.4764, 0.8222], ["O", 0.939, 0.7859, 0.6737], ["O", 0.5668, 0.782, 0.8737], ["O", 0.7059, 0.4871, 0.6583], ["Ga", 0.6561, 0.501, 0.9489], ["Si", 0.1442, 0.862, 0.9296], ["Ga", 0.9297, 0.1049, 0.638], ["O", 0.99, 0.9975, 0.9647], ["O", 0.3483, 0.5486, 0.9187], ["O", 0.3432, 0.69, 0.62], ["Ga", 0.1865, 0.3707, 0.6556]]}, "structure_after_r2scan": {"lattice_angstrom": [[9.228, 5.328, 0.0], [-9.228, 5.328, 0.0], [0.0, 0.0, 46.913]], "sites_fractional": [["Si", 0.9978, 0.4965, 0.5849], ["Si", 0.1623, 0.8302, 0.5832], ["Si", 0.0003, 0.999, 0.5865], ["Si", 0.1652, 0.3318, 0.585], ["Si", 0.3336, 0.6664, 0.5833], ["Si", 0.3321, 0.1682, 0.5841], ["Si", 0.503, 0.4979, 0.584], ["Si", 0.6671, 0.8339, 0.5834], ["Si", 0.4965, 0.9982, 0.5821], ["Si", 0.6641, 0.326, 0.5833], ["Si", 0.8302, 0.6641, 0.583], ["Si", 0.8269, 0.1608, 0.5848], ["C", 0.1658, 0.6644, 0.5708], ["C", 0.3295, 0.9984, 0.5708], ["C", 0.1642, 0.1655, 0.5712], ["C", 0.3343, 0.499, 0.5719], ["C", 0.4991, 0.8315, 0.5702], ["C", 0.4998, 0.332, 0.5703], ["C", 0.6651, 0.6667, 0.5702], ["C", 0.8346, 0.9992, 0.5715], ["C", 0.6648, 0.1617, 0.5695], ["C", 0.832, 0.4974, 0.571], ["C", 0.9979, 0.8324, 0.5711], ["C", 0.996, 0.3292, 0.5719], ["Si", 0.1664, 0.6661, 0.5304], ["Si", 0.3324, 0.9999, 0.5304], ["Si", 0.1656, 0.1662, 0.531], ["Si", 0.3337, 0.4996, 0.5308], ["Si", 0.4999, 0.8328, 0.5301], ["Si", 0.4999, 0.3332, 0.5304], ["Si", 0.6662, 0.6667, 0.5302], ["Si", 0.8343, 0.0003, 0.5308], ["Si", 0.6668, 0.1658, 0.53], ["Si", 0.8332, 0.4993, 0.5307], ["Si", 0.9997, 0.8338, 0.5306], ["Si", 0.9987, 0.332, 0.5311], ["C", 0.1667, 0.5, 0.5172], ["C", 0.3333, 0.8333, 0.5172], ["C", 0.1667, 1.0, 0.5172], ["C", 0.3333, 0.3333, 0.5172], ["C", 0.5, 0.6667, 0.5172], ["C", 0.5, 0.1667, 0.5172], ["C", 0.6667, 0.5, 0.5172], ["C", 0.8333, 0.8333, 0.5172], ["C", 0.6667, 1.0, 0.5172], ["C", 0.8333, 0.3333, 0.5172], ["C", 0.0, 0.6667, 0.5172], ["C", 0.0, 0.1667, 0.5172], ["Si", 0.1667, 0.5, 0.4768], ["Si", 0.3333, 0.8333, 0.4768], ["Si", 0.1667, 1.0, 0.4768], ["Si", 0.3333, 0.3333, 0.4768], ["Si", 0.5, 0.6667, 0.4768], ["Si", 0.5, 0.1667, 0.4768], ["Si", 0.6667, 0.5, 0.4768], ["Si", 0.8333, 0.8333, 0.4768], ["Si", 0.6667, 1.0, 0.4768], ["Si", 0.8333, 0.3333, 0.4768], ["Si", 0.0, 0.6667, 0.4768], ["Si", 0.0, 0.1667, 0.4768], ["C", 0.1667, 0.6667, 0.4634], ["C", 0.3333, 0.0, 0.4634], ["C", 0.1667, 0.1667, 0.4634], ["C", 0.3333, 0.5, 0.4634], ["C", 0.5, 0.8333, 0.4634], ["C", 0.5, 0.3333, 0.4634], ["C", 0.6667, 0.6667, 0.4634], ["C", 0.8333, 0.0, 0.4634], ["C", 0.6667, 0.1667, 0.4634], ["C", 0.8333, 0.5, 0.4634], ["C", 0.0, 0.8333, 0.4634], ["C", 0.0, 0.3333, 0.4634], ["Si", 0.1667, 0.6667, 0.4231], ["Si", 0.3333, 0.0, 0.4231], ["Si", 0.1667, 0.1667, 0.4231], ["Si", 0.3333, 0.5, 0.4231], ["Si", 0.5, 0.8333, 0.4231], ["Si", 0.5, 0.3333, 0.4231], ["Si", 0.6667, 0.6667, 0.4231], ["Si", 0.8333, 0.0, 0.4231], ["Si", 0.6667, 0.1667, 0.4231], ["Si", 0.8333, 0.5, 0.4231], ["Si", 0.0, 0.8333, 0.4231], ["Si", 0.0, 0.3333, 0.4231], ["C", 1.0, 0.5, 0.4098], ["C", 0.1667, 0.8333, 0.4098], ["C", 0.0, 0.0, 0.4098], ["C", 0.1667, 0.3333, 0.4098], ["C", 0.3333, 0.6667, 0.4098], ["C", 0.3333, 0.1667, 0.4098], ["C", 0.5, 0.5, 0.4098], ["C", 0.6667, 0.8333, 0.4098], ["C", 0.5, 1.0, 0.4098], ["C", 0.6667, 0.3333, 0.4098], ["C", 0.8333, 0.6667, 0.4098], ["C", 0.8333, 0.1667, 0.4098], ["Si", 1.0, 0.5, 0.3695], ["Si", 0.1667, 0.8333, 0.3695], ["Si", 0.0, 0.0, 0.3695], ["Si", 0.1667, 0.3333, 0.3695], ["Si", 0.3333, 0.6667, 0.3695], ["Si", 0.3333, 0.1667, 0.3695], ["Si", 0.5, 0.5, 0.3695], ["Si", 0.6667, 0.8333, 0.3695], ["Si", 0.5, 1.0, 0.3695], ["Si", 0.6667, 0.3333, 0.3695], ["Si", 0.8333, 0.6667, 0.3695], ["Si", 0.8333, 0.1667, 0.3695], ["C", 0.1667, 0.6667, 0.356], ["C", 0.3333, 0.0, 0.356], ["C", 0.1667, 0.1667, 0.356], ["C", 0.3333, 0.5, 0.356], ["C", 0.5, 0.8333, 0.356], ["C", 0.5, 0.3333, 0.356], ["C", 0.6667, 0.6667, 0.356], ["C", 0.8333, 0.0, 0.356], ["C", 0.6667, 0.1667, 0.356], ["C", 0.8333, 0.5, 0.356], ["C", 0.0, 0.8333, 0.356], ["C", 0.0, 0.3333, 0.356], ["H", 0.1667, 0.6667, 0.3332], ["H", 0.3333, 0.0, 0.3332], ["H", 0.1667, 0.1667, 0.3332], ["H", 0.3333, 0.5, 0.3332], ["H", 0.5, 0.8333, 0.3332], ["H", 0.5, 0.3333, 0.3332], ["H", 0.6667, 0.6667, 0.3332], ["H", 0.8333, 0.0, 0.3332], ["H", 0.6667, 0.1667, 0.3332], ["H", 0.8333, 0.5, 0.3332], ["H", 0.0, 0.8333, 0.3332], ["H", 0.0, 0.3333, 0.3332], ["Si", 0.0004, 0.5008, 0.9991], ["Si", 0.1665, 0.8334, 0.9981], ["Si", 0.0, 0.0011, 0.9989], ["Si", 0.1702, 0.3389, 0.9989], ["Si", 0.3362, 0.6708, 0.0015], ["Si", 0.3402, 0.1681, 0.9984], ["Si", 0.4958, 0.4995, 0.0002], ["Si", 0.6666, 0.8347, 0.0025], ["Si", 0.5018, 0.0011, 0.0015], ["Si", 0.6695, 0.3364, 0.001], ["Si", 0.8317, 0.6699, 0.0009], ["Si", 0.8346, 0.1674, 0.9999], ["C", 0.1669, 0.6684, 0.0123], ["C", 0.3326, 0.9995, 0.0125], ["C", 0.1703, 0.169, 0.011], ["C", 0.3332, 0.5027, 0.0139], ["C", 0.5015, 0.8357, 0.0155], ["C", 0.5015, 0.3346, 0.0134], ["C", 0.6647, 0.6665, 0.014], ["C", 0.8351, 0.0014, 0.0136], ["C", 0.6678, 0.169, 0.0136], ["C", 0.8353, 0.5041, 0.0135], ["C", 0.0015, 0.8348, 0.0125], ["C", 0.0022, 0.3347, 0.013], ["Si", 0.1662, 0.6668, 0.0532], ["Si", 0.3326, 0.9996, 0.0532], ["Si", 0.1674, 0.167, 0.0526], ["Si", 0.3332, 0.5003, 0.0538], ["Si", 0.5002, 0.8336, 0.0547], ["Si", 0.5001, 0.3332, 0.0535], ["Si", 0.6659, 0.6661, 0.054], ["Si", 0.834, 0.0006, 0.0537], ["Si", 0.6668, 0.1671, 0.0537], ["Si", 0.8338, 0.5009, 0.0536], ["Si", 0.0005, 0.8334, 0.0532], ["Si", 0.0008, 0.3336, 0.0532], ["C", 0.1667, 0.5, 0.067], ["C", 0.3333, 0.8333, 0.067], ["C", 0.1667, 1.0, 0.067], ["C", 0.3333, 0.3333, 0.067], ["C", 0.5, 0.6667, 0.067], ["C", 0.5, 0.1667, 0.067], ["C", 0.6667, 0.5, 0.067], ["C", 0.8333, 0.8333, 0.067], ["C", 0.6667, 1.0, 0.067], ["C", 0.8333, 0.3333, 0.067], ["C", 0.0, 0.6667, 0.067], ["C", 0.0, 0.1667, 0.067], ["Si", 0.1667, 0.5, 0.1073], ["Si", 0.3333, 0.8333, 0.1073], ["Si", 0.1667, 1.0, 0.1073], ["Si", 0.3333, 0.3333, 0.1073], ["Si", 0.5, 0.6667, 0.1073], ["Si", 0.5, 0.1667, 0.1073], ["Si", 0.6667, 0.5, 0.1073], ["Si", 0.8333, 0.8333, 0.1073], ["Si", 0.6667, 1.0, 0.1073], ["Si", 0.8333, 0.3333, 0.1073], ["Si", 0.0, 0.6667, 0.1073], ["Si", 0.0, 0.1667, 0.1073], ["C", 0.1667, 0.6667, 0.1208], ["C", 0.3333, 0.0, 0.1208], ["C", 0.1667, 0.1667, 0.1208], ["C", 0.3333, 0.5, 0.1208], ["C", 0.5, 0.8333, 0.1208], ["C", 0.5, 0.3333, 0.1208], ["C", 0.6667, 0.6667, 0.1208], ["C", 0.8333, 0.0, 0.1208], ["C", 0.6667, 0.1667, 0.1208], ["C", 0.8333, 0.5, 0.1208], ["C", 0.0, 0.8333, 0.1208], ["C", 0.0, 0.3333, 0.1208], ["Si", 0.1667, 0.6667, 0.161], ["Si", 0.3333, 0.0, 0.161], ["Si", 0.1667, 0.1667, 0.161], ["Si", 0.3333, 0.5, 0.161], ["Si", 0.5, 0.8333, 0.161], ["Si", 0.5, 0.3333, 0.161], ["Si", 0.6667, 0.6667, 0.161], ["Si", 0.8333, 0.0, 0.161], ["Si", 0.6667, 0.1667, 0.161], ["Si", 0.8333, 0.5, 0.161], ["Si", 0.0, 0.8333, 0.161], ["Si", 0.0, 0.3333, 0.161], ["C", 1.0, 0.5, 0.1743], ["C", 0.1667, 0.8333, 0.1743], ["C", 0.0, 0.0, 0.1743], ["C", 0.1667, 0.3333, 0.1743], ["C", 0.3333, 0.6667, 0.1743], ["C", 0.3333, 0.1667, 0.1743], ["C", 0.5, 0.5, 0.1743], ["C", 0.6667, 0.8333, 0.1743], ["C", 0.5, 1.0, 0.1743], ["C", 0.6667, 0.3333, 0.1743], ["C", 0.8333, 0.6667, 0.1743], ["C", 0.8333, 0.1667, 0.1743], ["Si", 1.0, 0.5, 0.2147], ["Si", 0.1667, 0.8333, 0.2147], ["Si", 0.0, 0.0, 0.2147], ["Si", 0.1667, 0.3333, 0.2147], ["Si", 0.3333, 0.6667, 0.2147], ["Si", 0.3333, 0.1667, 0.2147], ["Si", 0.5, 0.5, 0.2147], ["Si", 0.6667, 0.8333, 0.2147], ["Si", 0.5, 1.0, 0.2147], ["Si", 0.6667, 0.3333, 0.2147], ["Si", 0.8333, 0.6667, 0.2147], ["Si", 0.8333, 0.1667, 0.2147], ["C", 0.1667, 0.6667, 0.2281], ["C", 0.3333, 0.0, 0.2281], ["C", 0.1667, 0.1667, 0.2281], ["C", 0.3333, 0.5, 0.2281], ["C", 0.5, 0.8333, 0.2281], ["C", 0.5, 0.3333, 0.2281], ["C", 0.6667, 0.6667, 0.2281], ["C", 0.8333, 0.0, 0.2281], ["C", 0.6667, 0.1667, 0.2281], ["C", 0.8333, 0.5, 0.2281], ["C", 0.0, 0.8333, 0.2281], ["C", 0.0, 0.3333, 0.2281], ["H", 0.1667, 0.6667, 0.2509], ["H", 0.3333, 0.0, 0.2509], ["H", 0.1667, 0.1667, 0.2509], ["H", 0.3333, 0.5, 0.2509], ["H", 0.5, 0.8333, 0.2509], ["H", 0.5, 0.3333, 0.2509], ["H", 0.6667, 0.6667, 0.2509], ["H", 0.8333, 0.0, 0.2509], ["H", 0.6667, 0.1667, 0.2509], ["H", 0.8333, 0.5, 0.2509], ["H", 0.0, 0.8333, 0.2509], ["H", 0.0, 0.3333, 0.2509], ["O", 0.5178, 0.4464, 0.698], ["N", 0.6674, 0.0276, 0.8773], ["O", 0.2499, 0.2434, 0.6758], ["O", 0.2496, 0.6647, 0.7319], ["Si", 0.4177, 0.4332, 0.7683], ["O", 0.4718, 0.4871, 0.8649], ["Si", 0.6742, 0.5767, 0.6382], ["Ga", 0.1573, 0.6587, 0.6363], ["O", 0.6551, 0.3059, 0.8619], ["O", 0.521, 0.8553, 0.9214], ["O", 0.2443, 0.894, 0.8016], ["O", 0.8011, 0.1378, 0.6206], ["O", 0.6952, 0.5282, 0.9126], ["O", 0.7701, 0.9005, 0.7714], ["Si", 0.6475, 0.8898, 0.8988], ["O", 0.0065, 0.3562, 0.7663], ["Ga", 0.0721, 0.8972, 0.6457], ["Si", 0.3907, 0.818, 0.7367], ["O", 0.2449, 0.9854, 0.6658], ["O", 0.8151, 0.6619, 0.6177], ["O", 0.3154, 0.2949, 0.9225], ["O", 0.7932, 0.1438, 0.7151], ["O", 0.6802, 0.2556, 0.764], ["Ga", 0.8862, 0.928, 0.8026], ["Si", 0.7014, 0.4134, 0.7752], ["O", 0.3117, 0.4015, 0.741], ["O", 0.2368, 0.0167, 0.9195], ["Si", 0.5068, 0.8381, 0.955], ["Ga", 0.603, 0.9135, 0.8449], ["Si", 0.6698, 0.3486, 0.6797], ["O", 0.7261, 0.416, 0.7111], ["O", 0.1973, 0.707, 0.6725], ["O", 0.7123, 0.8375, 0.8281], ["Ga", 0.5051, 0.8351, 0.637], ["O", 0.6625, 0.6833, 0.6612], ["O", 0.6841, 0.3506, 0.9655], ["Ga", 0.1655, 0.5729, 0.6996], ["O", 0.8179, 0.313, 0.9113], ["O", 0.6646, 0.8453, 0.619], ["Ga", 0.5807, 0.409, 0.8814], ["Si", 0.7958, 0.7639, 0.6842], ["O", 0.8309, 0.1699, 0.9656], ["N", 0.763, 0.5944, 0.8589], ["O", 0.2136, 0.7704, 0.9083], ["O", 0.1634, 0.8307, 0.9628], ["O", 0.0284, 0.1151, 0.7978], ["O", 0.9665, 0.2003, 0.6682], ["O", 0.1929, 0.3632, 0.9643], ["Ga", 0.0088, 0.5061, 0.7853], ["N", 0.5185, 0.1918, 0.6706], ["O", 0.6518, 0.8345, 0.967], ["O", 0.6675, 0.4147, 0.8081], ["O", 0.9911, 0.5829, 0.8797], ["Si", 0.3217, 0.7977, 0.801], ["O", 0.011, 0.5031, 0.6196], ["Ga", 0.8635, 0.8469, 0.9423], ["O", 0.7799, 0.8777, 0.9117], ["Si", 0.1505, 0.9187, 0.8271], ["Si", 0.8923, 0.2635, 0.69], ["N", 0.2423, 0.6113, 0.8637], ["O", 0.7462, 0.6812, 0.7149], ["O", 0.7827, 0.2874, 0.6697], ["Si", 0.1604, 0.7028, 0.876], ["O", 0.3269, 0.1723, 0.6179], ["O", 0.3257, 0.3052, 0.7912], ["O", 0.1721, 0.8361, 0.8551], ["Ga", 0.1377, 0.4807, 0.8353], ["O", 0.8716, 0.5355, 0.7684], ["Si", 0.3612, 0.1745, 0.9291], ["O", 0.3961, 0.9532, 0.7211], ["O", 0.2525, 0.4798, 0.6812], ["N", 0.4866, 0.4889, 0.9636], ["N", 0.5553, 0.9514, 0.6692], ["O", 0.5264, 0.5038, 0.6192], ["O", 0.5062, 0.2286, 0.909], ["O", 0.2151, 0.0943, 0.8305], ["O", 0.1716, 0.3458, 0.6191], ["O", 0.5462, 0.8176, 0.7289], ["O", 0.369, 0.168, 0.964], ["Ga", 0.6615, 0.9487, 0.7011], ["O", 0.8098, 0.6725, 0.9652], ["Ga", 0.3533, 0.1808, 0.6553], ["Si", 0.644, 0.5053, 0.7219], ["O", 0.659, 0.3024, 0.6169], ["Ga", 0.8482, 0.3295, 0.9479], ["Ga", 0.3317, 0.3907, 0.704], ["O", 0.8057, 0.9258, 0.6828], ["Ga", 0.8374, 0.2626, 0.7497], ["N", 0.5845, 0.4527, 0.7557], ["Ga", 0.8704, 0.6422, 0.8926], ["Ga", 0.7923, 0.4576, 0.8381], ["Ga", 0.6341, 0.152, 0.6401], ["Ga", 0.4007, 0.9838, 0.6831], ["O", 0.9796, 0.7893, 0.9196], ["O", 0.1983, 0.6244, 0.8003], ["O", 0.4956, 0.9907, 0.6174], ["Si", 0.3333, 0.4284, 0.9427], ["O", 0.1462, 0.813, 0.6188], ["O", 0.9932, 0.4077, 0.7068], ["O", 0.4663, 0.594, 0.7816], ["O", 0.4441, 0.8429, 0.8244], ["O", 0.3628, 0.6957, 0.9668], ["O", 0.9902, 0.4943, 0.9647], ["Si", 0.1846, 0.2135, 0.8129], ["Ga", 0.5862, 0.7722, 0.7692], ["Ga", 0.6664, 0.1927, 0.8903], ["O", 0.1763, 0.335, 0.8325], ["O", 0.4225, 0.8362, 0.7713], ["Ga", 0.3692, 0.5685, 0.8822], ["O", 0.5049, 0.9809, 0.9668], ["N", 0.9963, 0.9935, 0.6237], ["Ga", 0.647, 0.6667, 0.85], ["O", 0.9824, 0.8407, 0.8174], ["O", 0.9519, 0.4467, 0.8239], ["O", 0.9448, 0.7829, 0.6729], ["O", 0.5641, 0.7525, 0.8751], ["O", 0.7112, 0.4774, 0.6578], ["Ga", 0.653, 0.4955, 0.9498], ["Si", 0.1519, 0.8492, 0.9287], ["Ga", 0.8579, 0.0203, 0.6421], ["O", 0.9906, 0.9913, 0.9644], ["O", 0.346, 0.5452, 0.9199], ["O", 0.3371, 0.6853, 0.6196], ["Ga", 0.1584, 0.3232, 0.656]]}, "definitions": "The barrier for holes is the channel's valence edge less the insulator's, and that for electrons is the insulator's conduction edge less the channel's. By our own rule, the glass's valence edge passes over one filled level for every 20 anions, which in oxides usually puts it 0.2 to 0.7 eV under the highest, and with nitrogen can put it further. Its conduction edge passes over up to as many empty levels that are spread over fewer than ten atoms.", "run_times": ["r²SCAN and HSE06 on the channel's crystal (8 atoms): 8 s on 16 vCPUs (Intel Xeon).", "melt, quench and vibrations of the glass with PET-MAD, 6 runs (118 atoms): 1,770 to 1,941 s each on 4 vCPUs (Intel Xeon).", "r²SCAN relaxation of the glass in the DFT code, 6 runs (118 atoms): 139 to 835 s each on 16 vCPUs (AMD EPYC).", "levels of the glass in the DFT code, once with HSE06 and twice with dielectric-dependent PBE0, 6 runs (118 atoms): 294 to 612 s each on 16 vCPUs (AMD EPYC).", "melt and quench of the insulator on the channel with PET-MAD, 10 runs (292 atoms): 551 to 3,168 s each on 16 vCPUs (AMD EPYC, Intel Xeon).", "r²SCAN relaxation of the stack in the DFT code, 10 runs (388 atoms): 219 to 612 s each on 16 vCPUs (Intel Xeon)."]}